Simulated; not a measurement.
{"formula": "Y3O3Se", "space_group": "R-3", "property": "Bader charges", "method": {"name": "r²SCAN, with Bader's analysis of the density", "program": "our DFT code", "known_error": "In our tests on over 100 crystals, our DFT code's and VASP's mean charges of an element differed by 0.01 e in the median, and by about 0.3 e at most, in perchlorates, where our DFT code's match a calculation with all the electrons."}, "notes": ["A Bader charge is not an oxidation state: in a salt it's usually smaller, and in an alloy it also counts how the atoms share the space.", "Our own script averages the atoms' charges, and gives any maximum of the density on a bond between two like atoms of a non-metal or metalloid to those atoms."], "structure": {"cell": {"a": 6.583, "c": 20.246}, "sites": [["Y", "18f", -0.0001, 0.3304, 0.4038], ["O", "18f", 0.0001, 0.3325, 0.6241], ["Se", "6c", 0, 0, 0.1667]], "relaxed_in": "r²SCAN", "starting_structure": "a calculated one from the Alexandria database"}, "values": {"mean_charges_e": {"Y": 2.03, "O": -1.46, "Se": -1.45}, "mean_basin_volumes_Å3": {"Y": 15.2, "O": 15.0, "Se": 31.4}, "electrons_outside_the_atoms_per_formula_unit": 0.27}, "ground_state": {"method": "r²SCAN", "program": "our DFT code", "energy_above_hull_meV_per_atom": 34, "magnetic_order": "none"}, "notes_on_the_results": {"notes": ["The density has maxima away from the nuclei, whose 0.27 electrons per formula unit belong to no atom.", "The basins leave out 4% of the cell, where the density is under 0.001 electrons per bohr³ or belongs to no atom.", "The remaining notes are on the crystal's structure and ground state.", "At its size, the gap in r²SCAN is typically 20 to 40% too narrow, by our tests, and can be under half the real one."]}, "run_times": {"this_property": ["Our DFT code, r²SCAN single point with Bader charges (14 atoms, 196 k-points): 26 s on 4 vCPUs (AMD EPYC)."]}}